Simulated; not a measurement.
{"formula": "Li4UO5", "space_group": "I4/m", "property": "point defect", "of": {"defect": "interstitial Li"}, "method": {"name": "r²SCAN supercell at one k-point, searched from several starting structures in PBEsol, corrected for its size, and set against HSE06's band edges", "program": "VASP 6.6.1, with our DFT code for the band edges and the permittivity, and pydefect 0.10.1 for the correction"}, "notes": ["Charges from +1 to −1 were calculated, in a supercell of 80 atoms whose images lie 9.5 Å apart. There, at one mean-value k-point, away from Γ, VASP relaxed six defect structures with PBEsol, and then, with r²SCAN, the best at each charge that the defect held. A relaxation stops, often at its first step in the second functional, once it is predicted to gain under 4 meV more in the first or 8 meV in the second, and that gain is counted. One that runs out of steps may have up to 50 meV left. The size correction (after Kumagai and Oba) uses a static permittivity of 13 to 22 by axis.", "Only its likeliest places were calculated, so a lower one may have been missed. Only the nearest neighbours are listed, so longer bonds may be left out. HSE06 often makes so wide a gap too narrow, by a few tenths of an eV or, in the widest, by over 2 eV, so levels may lie further from one edge or both than is given, and one just inside the true gap may be missed. The edges' error also passes into the formation energies of charged states, and of those with a shallow or localised carrier.", "The remaining notes are on the crystal's structure and ground state.", "Where empty 5f levels set the gap, that in r²SCAN can be far narrower than a hybrid functional's, and we haven't tested it against measurement.", "With spin–orbit coupling a gap in r²SCAN is usually too narrow, so it needn't be nearer the real one than the gap without."], "caution": "Some of these results are doubtful; see the notes after them.", "structure": {"cell": {"a": 6.689, "c": 4.44}, "sites": [["Li", "8h", 0.1854, 0.4191, 0], ["U", "2a", 0, 0, 0], ["O", "2b", 0, 0, 0.5], ["O", "8h", 0.0868, 0.7112, 0]], "relaxed_in": "r²SCAN", "starting_structure": "a calculated one from the Materials Project"}, "values": {"host_band_gap_eV": 4.03, "stable_charges": [1, 0], "transition_levels": [{"charges": "+1/0", "above_valence_band_eV": 2.9, "below_conduction_band_eV": 1.13}], "formation_energy_with_fermi_level_at_valence_band_top_eV": {"+1": -1.9, "0": 1.0}, "formation_energy_with_fermi_level_in_mid_gap_eV": 0.12, "growth_for_these_energies": {"favours_the_defect": "most", "chemical_potentials_from_elements_at_0_K_eV": {"Li": -1.67}, "in_equilibrium_with": ["solid Li₆UO₆ from the Materials Project", "solid Li₃UO₄ from the Materials Project"]}, "opposite_growth": {"chemical_potentials_from_elements_at_0_K_eV": {"Li": -2.79}, "in_equilibrium_with": ["O₂ gas at 1000 K and 1 bar", "solid Li₂UO₄ from the Materials Project"], "adds_to_formation_energy_eV": 1.12}, "unpaired_electrons": {"+1": 0, "0": 1}, "capture_of_a_carrier": {"charge_before": 0, "captures": "hole", "zero_phonon_line_eV": 2.9, "relaxation_energy_eV": 0.41, "mean_phonon_energy_meV": 87, "huang_rhys_factor": 4.7, "classical_barrier_to_nonradiative_capture_eV": 3.79, "emission_peak_if_radiative_eV": 2.49, "emission_width_at_300_K_eV": 0.46}}, "ground_state": {"method": "r²SCAN", "program": "our DFT code", "energy_above_hull_meV_per_atom": 0, "magnetic_order": "none"}, "notes_on_the_results": {"notes": ["Aligned by the mean electrostatic potential, HSE06's valence-band top lies 0.79 eV below r²SCAN's, and its conduction-band bottom 0.89 eV above r²SCAN's, whose gap is 2.36 eV with the supercell's settings. These values leave out spin–orbit coupling, which narrows the ground state's gap by 0.42 eV. Unless it is said below, a deep level stays put while those edges move, so its depth changes by that edge's shift.", "At a charge of +1, it has 4 O at 1.87 Å and 4 Li at 2.19 Å. At a charge of 0, with one unpaired electron and 86% of the atoms' spin on four U, it has 4 O at 1.86 Å and 4 Li at 2.18 Å.", "From its element at 0 K, whatever else that would form, it costs 1.67 eV less.", "At a charge of 0 the defect can capture a hole from the valence-band top, which frees 2.90 eV. The atoms then move, by 0.4 amu^½ Å in mass-weighted distance, and give 0.41 eV to phonons, so the emission peaks at 2.49 eV. Of that relaxation, 0.32 eV is the correction for the cell's size, mostly for the ions' polarisation beyond it. The motion and its forces are only those within the cell. By the forces that set off that motion, the phonons' mean energy is 87 meV, and so the Huang–Rhys factor is 4.7. That makes the band 0.44 eV wide at half its height in the cold, and 0.46 eV at 300 K. The two states' parabolas cross 3.8 eV up, which is the classical barrier to capture without light. Any error in HSE06's gap passes into these energies. Stiff modes rule the phonons' mean energy, so the Huang–Rhys factor is a lower bound. The hole is taken from its band's edge, though by this method it first traps itself in this crystal, by 0.39 eV, which would lower the zero-phonon line by as much. In our tests in GaN, this method's emission peaks were 0.15 to 0.9 eV too low.", "Much of the conduction-band bottom lies on U, whose 5f levels r²SCAN misplaces, so the defect's levels are less sure than usual.", "O₂ is taken as no richer than at 1000 K and 1 bar, and all else is at 0 K. With the Fermi level less than 1.90 eV above the valence-band top its energy is below zero, so it would form until it had pushed the Fermi level back.", "The remaining notes are on the crystal's structure and ground state.", "Learned potentials relaxed some other structures of this formula and put them higher, and DFT didn't calculate them, so one may still be lower."], "on_the_method": {"known_error": "This sort of defect wasn't checked systematically, but donors' levels deeper than 0.1 eV were 0.4 eV from measured ones on average, and anion vacancies' 0.6 eV; formation energies were 0.5 eV off for Schottky and Frenkel pairs, nearly all in halides, and a like calculation of neutral oxygen vacancies was 0.8 eV off."}}, "run_times": {"this_property": ["Our DFT code, r²SCAN single point (10 atoms, 96 k-points): 4 s on 4 vCPUs (AMD EPYC).", "Our DFT code, HSE06 single point with band energies (10 atoms, 5×5×5 k-mesh, bands at 5 k-points): 42 s on 16 vCPUs (AMD EPYC).", "Our DFT code, r²SCAN single point with band energies (10 atoms, 7×7×7 k-mesh, bands at 4 k-points): 9 s on 4 vCPUs (AMD EPYC).", "Our DFT code, r²SCAN DFPT Γ-point phonons, permittivity and Born charges with their ground state (10 atoms, 160 k-points, 640-point k-mesh for the field's response in a reduced basis, 1,024-point k-mesh for the sum of the electric susceptibility): 1.9 min on 16 vCPUs (AMD EPYC).", "pydefect, finite-size charge corrections, 8 runs: 2 to 4 s each on 4 vCPUs (Intel Xeon), summing to 18 s.", "Its runs, timed or not, include those on the perfect crystal, and any on an element, but not those behind its hull of competing phases."]}}